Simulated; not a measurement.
{"formula": "SrYBO4", "space_group": "P2_1/m", "property": "Bader charges", "method": {"name": "r²SCAN, with Bader's analysis of the density", "program": "our DFT code", "known_error": "In our tests on over 100 crystals, our DFT code's and VASP's mean charges of an element differed by 0.01 e in the median, and by about 0.3 e at most, in perchlorates, where our DFT code's match a calculation with all the electrons."}, "notes": ["A Bader charge is not an oxidation state: in a salt it's usually smaller, and in an alloy it also counts how the atoms share the space.", "Our own script averages the atoms' charges, and gives any maximum of the density on a bond between two like atoms of a non-metal or metalloid to those atoms.", "The remaining notes are on the crystal's structure and ground state.", "The gap in r²SCAN is typically 20 to 30% too narrow, by our tests."], "caution": "The crystal's structure or ground state is in some doubt; see the notes after the results.", "structure": {"cell": {"a": 5.016, "b": 5.213, "c": 6.773, "beta": 108.11}, "sites": [["Sr", "2e", 0.2023, 0.25, 0.4256], ["Y", "2e", 0.2826, 0.25, 0.961], ["B", "2e", 0.714, 0.25, 0.8051], ["O", "2e", 0.8728, 0.25, 0.0358], ["O", "2e", 0.9048, 0.25, 0.6759], ["O", "4f", 0.4723, 0.5226, 0.2348]], "relaxed_in": "r²SCAN", "starting_structure": "a calculated one from the Alexandria database"}, "values": {"mean_charges_e": {"Sr": 1.64, "Y": 2.21, "B": 2.39, "O": -1.56}, "mean_basin_volumes_Å3": {"Sr": 16.5, "Y": 11.8, "B": 1.2, "O": 13.7}}, "ground_state": {"method": "r²SCAN", "program": "our DFT code", "energy_above_hull_meV_per_atom": 62, "magnetic_order": "none"}, "notes_on_the_results": {"notes": ["The remaining notes are on the crystal's structure and ground state.", "The crystal lies 62 meV per atom above another structure of this formula, one built by analogy with a form of CaYBO₄, in space group Pnma."]}, "run_times": {"this_property": ["Our DFT code, r²SCAN single point with Bader charges (14 atoms, 240 k-points): 50 s on 4 vCPUs (Intel Xeon)."]}}